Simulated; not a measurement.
{"material": "amorphous La₀.₆Ba₀.₄O₁.₃ on 4H-SiC", "family": "amorphous insulators on GaN and silicon carbide", "design": {"channel": "4H-SiC", "host": "La", "guest": "Ba", "share": 0.4, "nitrogen": 0}, "what": "one cell of amorphous La₀.₆Ba₀.₄O₁.₃", "formula": "Ba16La24O52", "method": "Quenched from the melt with the learned potential PET-MAD, which also gave the vibrations, and relaxed with its cell in r²SCAN (our DFT code). The gap with vibrations is from one snapshot, so its difference from the gap at rest is noisy. A gap is at Γ. It passes over one filled level for every 20 anions, and up to as many empty ones that are spread over fewer than ten atoms. The optical permittivity is from r²SCAN in VASP.", "check_against_measurements": {"summary": "Barriers for holes were compared with 18 photoemission values from three groups, mostly of simple oxides on GaN. A change of insulator within one group's values was 0.63 eV off, against 1.03 eV for predicting no change, but among the metal oxides alone it was hardly better than predicting no change. Barriers for electrons failed the same check (1.6 eV off, no better than no change), and oxynitrides, the interface's own dipole and the other properties are unchecked.", "properties": {"barrier for holes": {"bar": "missed, with an error in a change of 0.63 eV, where 0.5 was allowed and predicting no change gives 1.03", "least_change_taken_as_resolved": "0.65 eV"}}, "failed": {"barrier for electrons": "an error in a change of 1.63 eV, against a bar of 0.50 and 1.60 for predicting no change"}}, "caveats": ["The hybrid's gaps of these glasses can miss those of real films by about 2 eV either way. Silica's is 9.9 eV against a measured 8.9 (Afanas'ev and Stesmans, 2000), and MgO's barriers on GaN are 2.3 eV for holes and 0.1 for electrons, against a measured 1.2 and 2.8 (Supardan and colleagues, 2019)."], "caution": "Some of these results are doubtful; see the notes after them.", "quench_ps": 13.8, "partly_crystallised": false, "density_g_cm3": 5.536, "optical_permittivity_zz": 3.825, "gap_ev": {"r2scan": 3.05, "hse06": 3.959, "dielectric_dependent_pbe0": 4.781, "dielectric_dependent_pbe0_with_vibrations": 4.638}, "cations": {"Ba": {"anions_around": 5.188, "median_bond_angstrom": 2.667}, "La": {"anions_around": 5.667, "median_bond_angstrom": 2.425}}, "largest_force_left_ev_angstrom": 0.119, "structure_from_learned_potential": {"lattice_angstrom": [[12.479, 0.0, 0.0], [0.0, 12.479, 0.0], [0.0, 0.0, 12.479]], "sites_fractional": [["O", 0.367, 0.4751, 0.7139], ["Ba", 0.057, 0.2531, 0.6225], ["O", 0.5306, 0.0251, 0.8355], ["O", 0.9851, 0.0638, 0.6157], ["O", 0.9657, 0.4599, 0.7087], ["O", 0.3368, 0.1435, 0.9852], ["O", 0.3292, 0.6117, 0.2394], ["La", 0.6228, 0.0229, 0.2567], ["Ba", 0.4743, 0.7409, 0.3143], ["Ba", 0.3673, 0.0555, 0.3985], ["O", 0.9892, 0.3114, 0.2052], ["O", 0.364, 0.8707, 0.5056], ["La", 0.7806, 0.5752, 0.3358], ["Ba", 0.9331, 0.4822, 0.116], ["La", 0.379, 0.9785, 0.0818], ["O", 0.0162, 0.1906, 0.4164], ["O", 0.2738, 0.944, 0.7588], ["La", 0.7315, 0.7891, 0.5446], ["O", 0.4025, 0.1246, 0.6022], ["Ba", 0.7701, 0.7822, 0.1947], ["La", 0.4438, 0.4095, 0.8731], ["O", 0.5408, 0.5702, 0.9283], ["O", 0.0045, 0.0727, 0.0745], ["O", 0.9161, 0.4804, 0.4243], ["O", 0.2585, 0.1286, 0.2318], ["La", 0.3588, 0.4736, 0.3501], ["O", 0.4802, 0.7442, 0.7096], ["O", 0.8957, 0.7212, 0.5096], ["La", 0.3515, 0.1143, 0.795], ["O", 0.5024, 0.1728, 0.2955], ["Ba", 0.8382, 0.1604, 0.1071], ["Ba", 0.1156, 0.9834, 0.2102], ["Ba", 0.9202, 0.9032, 0.0002], ["O", 0.6884, 0.8662, 0.3745], ["O", 0.7763, 0.669, 0.7049], ["O", 0.0242, 0.4137, 0.9524], ["La", 0.8275, 0.5056, 0.5917], ["O", 0.7757, 0.0307, 0.9215], ["Ba", 0.2222, 0.543, 0.0935], ["O", 0.0025, 0.8851, 0.8157], ["O", 0.7552, 0.9658, 0.1353], ["Ba", 0.5398, 0.5539, 0.6161], ["O", 0.5167, 0.3594, 0.5164], ["O", 0.2661, 0.3765, 0.2065], ["La", 0.7163, 0.6112, 0.8698], ["O", 0.5391, 0.3194, 0.0207], ["Ba", 0.1481, 0.9528, 0.5826], ["O", 0.4995, 0.2569, 0.7798], ["O", 0.4494, 0.9354, 0.2485], ["O", 0.4999, 0.3992, 0.2442], ["O", 0.6389, 0.6277, 0.2136], ["La", 0.6116, 0.3043, 0.3608], ["La", 0.3533, 0.31, 0.6013], ["O", 0.7456, 0.2138, 0.7877], ["O", 0.9742, 0.2102, 0.8167], ["O", 0.7476, 0.9589, 0.6232], ["O", 0.7514, 0.1619, 0.3138], ["La", 0.402, 0.2542, 0.1436], ["La", 0.1483, 0.266, 0.3027], ["O", 0.4629, 0.8369, 0.9895], ["O", 0.2908, 0.4196, 0.9594], ["La", 0.3203, 0.7247, 0.5918], ["La", 0.1764, 0.8569, 0.881], ["La", 0.421, 0.7055, 0.8767], ["O", 0.7602, 0.3312, 0.5152], ["Ba", 0.9787, 0.7145, 0.7067], ["La", 0.039, 0.7175, 0.402], ["O", 0.2454, 0.3363, 0.4513], ["Ba", 0.1681, 0.48, 0.8017], ["O", 0.7445, 0.4114, 0.2473], ["Ba", 0.1219, 0.2282, 0.9678], ["Ba", 0.8831, 0.0207, 0.4466], ["La", 0.6371, 0.9163, 0.9677], ["O", 0.2315, 0.253, 0.7403], ["La", 0.6158, 0.4762, 0.1121], ["O", 0.6878, 0.608, 0.4863], ["O", 0.2339, 0.6805, 0.8585], ["O", 0.1333, 0.7405, 0.5725], ["O", 0.2073, 0.8948, 0.054], ["O", 0.7753, 0.4726, 0.9841], ["La", 0.8804, 0.3049, 0.3634], ["O", 0.0468, 0.894, 0.3887], ["O", 0.7514, 0.7636, 0.9717], ["O", 0.9325, 0.6681, 0.2502], ["La", 0.8767, 0.3627, 0.8433], ["La", 0.6452, 0.2801, 0.6517], ["Ba", 0.5189, 0.9501, 0.6456], ["O", 0.7015, 0.441, 0.7264], ["La", 0.6073, 0.1709, 0.9169], ["O", 0.3994, 0.6134, 0.4735], ["O", 0.5577, 0.0618, 0.0737], ["La", 0.8667, 0.0569, 0.7568]]}, "structure_after_r2scan": {"lattice_angstrom": [[12.433, 0.7, -0.065], [0.7, 12.621, -0.706], [-0.065, -0.706, 12.24]], "sites_fractional": [["O", 0.3205, 0.487, 0.6952], ["Ba", 0.1031, 0.2414, 0.6034], ["O", 0.5346, 0.0429, 0.8085], ["O", 0.0234, 0.0781, 0.6256], ["O", 0.9784, 0.4252, 0.6983], ["O", 0.3256, 0.1274, 0.9985], ["O", 0.1878, 0.5978, 0.2992], ["La", 0.6559, 0.0434, 0.2554], ["Ba", 0.4492, 0.7337, 0.3539], ["Ba", 0.4087, 0.0526, 0.4147], ["O", 0.0031, 0.2749, 0.1851], ["O", 0.3689, 0.8813, 0.4994], ["La", 0.7567, 0.5831, 0.3468], ["Ba", 0.9117, 0.4714, 0.1294], ["La", 0.4095, 0.9697, 0.0923], ["O", 0.0283, 0.1963, 0.4109], ["O", 0.2727, 0.9643, 0.7737], ["La", 0.7272, 0.8266, 0.5343], ["O", 0.3148, 0.1484, 0.6095], ["Ba", 0.6858, 0.7819, 0.1772], ["La", 0.4189, 0.422, 0.8635], ["O", 0.5339, 0.5616, 0.9338], ["O", 0.0593, 0.966, 0.0823], ["O", 0.9268, 0.4814, 0.3973], ["O", 0.2756, 0.0713, 0.2582], ["La", 0.3196, 0.4669, 0.3508], ["O", 0.4358, 0.701, 0.7337], ["O", 0.8605, 0.6927, 0.4932], ["La", 0.3496, 0.1265, 0.8023], ["O", 0.5127, 0.1846, 0.2905], ["Ba", 0.9047, 0.1098, 0.0714], ["Ba", 0.1748, 0.9064, 0.2311], ["Ba", 0.9337, 0.8136, 0.057], ["O", 0.7227, 0.9254, 0.3896], ["O", 0.7548, 0.6729, 0.6997], ["O", 0.0345, 0.4422, 0.9632], ["La", 0.8544, 0.5235, 0.5923], ["O", 0.7672, 0.0677, 0.9095], ["Ba", 0.1841, 0.5233, 0.1057], ["O", 0.9837, 0.9075, 0.856], ["O", 0.7821, 0.9547, 0.1196], ["Ba", 0.5545, 0.5688, 0.5931], ["O", 0.5143, 0.3605, 0.5105], ["O", 0.2544, 0.3429, 0.1802], ["La", 0.6944, 0.6147, 0.8645], ["O", 0.5196, 0.3175, 0.9911], ["Ba", 0.1711, 0.9232, 0.5713], ["O", 0.5228, 0.2873, 0.7316], ["O", 0.5081, 0.9205, 0.2464], ["O", 0.4782, 0.412, 0.2295], ["O", 0.6109, 0.6193, 0.2172], ["La", 0.6081, 0.3307, 0.3451], ["La", 0.3647, 0.3185, 0.5972], ["O", 0.7722, 0.2194, 0.7462], ["O", 0.9692, 0.2022, 0.895], ["O", 0.8474, 0.9237, 0.6326], ["O", 0.7546, 0.1839, 0.3483], ["La", 0.4289, 0.2399, 0.1266], ["La", 0.1655, 0.2304, 0.2909], ["O", 0.5139, 0.8378, 0.9728], ["O", 0.3025, 0.5493, 0.9607], ["La", 0.2747, 0.6564, 0.6385], ["La", 0.1618, 0.9041, 0.9077], ["La", 0.3856, 0.7057, 0.9234], ["O", 0.7343, 0.4219, 0.4842], ["Ba", 0.9496, 0.7617, 0.7117], ["La", 0.025, 0.6891, 0.3911], ["O", 0.2517, 0.3321, 0.4386], ["Ba", 0.1402, 0.5054, 0.8115], ["O", 0.7401, 0.4066, 0.2295], ["Ba", 0.1398, 0.2535, 0.9914], ["Ba", 0.9066, 0.0226, 0.4477], ["La", 0.6662, 0.9336, 0.9515], ["O", 0.2695, 0.3087, 0.8255], ["La", 0.6046, 0.4719, 0.0959], ["O", 0.6203, 0.6892, 0.4625], ["O", 0.1965, 0.7267, 0.8204], ["O", 0.1064, 0.7154, 0.5694], ["O", 0.2838, 0.8387, 0.0464], ["O", 0.768, 0.4733, 0.9758], ["La", 0.8887, 0.3088, 0.3441], ["O", 0.0508, 0.8663, 0.3832], ["O", 0.7658, 0.7557, 0.9634], ["O", 0.876, 0.6658, 0.2347], ["La", 0.8817, 0.3621, 0.8415], ["La", 0.6737, 0.3102, 0.6222], ["Ba", 0.4595, 0.8811, 0.6881], ["O", 0.7346, 0.452, 0.7246], ["La", 0.6258, 0.1853, 0.8667], ["O", 0.3814, 0.5951, 0.4781], ["O", 0.5638, 0.068, 0.0731], ["La", 0.9031, 0.0599, 0.767]]}, "notes_on_the_results": {"known_limit": "Against 12 measured cases on GaN and SiC, ten of this method's conduction edges were within about 0.8 eV, as often high as low. MgO's was about 3 eV too low, and that of an oxide of Al and Ti 1.5 eV too high. So a change in the barrier for electrons between insulators was no better than predicting none. "}, "run_times": ["r²SCAN and HSE06 on the channel's crystal in our DFT code (8 atoms): 8 s on 16 vCPUs (Intel Xeon).", "melt, quench and vibrations of the glass with PET-MAD, 6 runs (92 atoms): 1,150 to 1,596 s each on 4 vCPUs (AMD EPYC).", "r²SCAN relaxation of the glass in our DFT code, 6 runs (92 atoms): 134 to 683 s each on 16 vCPUs (AMD EPYC, Intel Xeon).", "levels of the glass in our DFT code, once with HSE06 and twice with dielectric-dependent PBE0, 6 runs (92 atoms): 277 to 799 s each on 16 vCPUs (AMD EPYC, Intel Xeon).", "melt and quench of the insulator on the channel with PET-MAD, 10 runs (265 atoms): 785 to 1,496 s each on 16 vCPUs (AMD EPYC, Intel Xeon).", "r²SCAN relaxation of the stack in our DFT code, 10 runs (361 atoms): 229 to 478 s each on 16 vCPUs (AMD EPYC, Intel Xeon)."]}